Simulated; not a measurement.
{"formula": "La2OSeF2", "space_group": "P6_3/m", "property": "band gap", "method": {"name": "HSE06, without phonons or spin–orbit coupling, but for the values that name the coupling", "program": "dft", "known_error": "In our tests on 150 semiconductors to which it gave 1 to 4 eV, HSE06 missed the measured gap by 0.3 eV on average, and was up to about 1 eV too narrow in ionic ones."}, "notes": ["In our tests on 16 gaps under 4 eV, HSE06 with the coupling was 0.2 eV narrower than measured on average, and it can be 1 eV narrower in an ionic crystal."], "values": {"band_gap_eV": 3.59, "gap_type": "direct", "valence_top_at": "Γ", "conduction_bottom_at": "Γ", "least_direct_gap_eV": 3.59, "band_gap_with_spin_orbit_eV": 3.49}, "structure": {"cell": {"a": 14.088, "c": 3.992}, "sites": [["La", "6h", 0.0536, 0.2894, 0.25], ["La", "6h", 0.1195, 0.6035, 0.25], ["O", "6h", 0.4286, 0.0156, 0.25], ["Se", "6h", 0.4852, 0.282, 0.25], ["F", "6h", 0.068, 0.752, 0.25], ["F", "6h", 0.2114, 0.1098, 0.25]], "relaxed_in": "r²SCAN", "starting_structure": "a calculated one from the Open Quantum Materials Database"}, "ground_state": {"method": "r²SCAN", "program": "dft", "energy_above_hull_meV_per_atom": 0, "band_gap_eV": 2.98, "magnetic_order": "none"}, "notes_on_the_results": {"notes": ["The gap with spin–orbit coupling is HSE06's, less the 0.10 eV that the coupling takes from the gap in r²SCAN on this structure."]}, "run_times": {"this_property": ["HSE06 single point with band energies (36 atoms, 24 k-points, bands at 3 k-points): 50 s on 32 vCPUs (AMD EPYC).", "r²SCAN+SOC single point with band energies (36 atoms, 24 k-points, with a search for the band edges over many further k-points): 38 s on 16 vCPUs (AMD EPYC).", "Together these used 37 vCPU-minutes.", "Of these, the runs added for a study of the band edges with spin–orbit coupling (methods run: r²SCAN+SOC) used 10 vCPU-minutes.", "A calculation may also rest on runs that weren't added for it."]}}